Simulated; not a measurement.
{"formula": "Pd8AuSe2", "space_group": "Cm", "property": "Bader charges", "method": {"name": "r²SCAN, with Bader's analysis of the density", "program": "our DFT code", "known_error": "In our tests on over 100 crystals, our DFT code's and VASP's mean charges of an element differed by 0.01 e in the median, and by about 0.3 e at most, in perchlorates, where our DFT code's match a calculation with all the electrons."}, "notes": ["Sites are numbered by element in the order of the structure's list, and are given only where an element's atoms differ by 0.05 e or more.", "A Bader charge is not an oxidation state: in a salt it's usually smaller, and in an alloy it also counts how the atoms share the space.", "Our own script averages the atoms' charges, and gives any maximum of the density on a bond between two like atoms of a non-metal or metalloid to those atoms.", "Electrons between the atoms, as in an electride, count as an atom's unless the density has a maximum there.", "The values leave out spin–orbit coupling."], "values": {"mean_charges_e": {"Pd": 0.03, "Au": -0.2, "Se": -0.04}, "charges_of_unlike_sites_e": {"Pd1": 0.04, "Pd2": 0.02, "Pd3": 0.0, "Pd4": 0.07, "Pd5": 0.04}, "mean_basin_volumes_Å3": {"Pd": 15.8, "Au": 19.2, "Se": 15.6}}, "structure": {"cell": {"a": 6.934, "b": 12.521, "c": 4.837, "beta": 122.53}, "sites": [["Pd", "2a", 0, 0, 0], ["Pd", "2a", 0.2316, 0, 0.6986], ["Pd", "4b", 0.1082, 0.3842, 0.7386], ["Pd", "4b", 0.3994, 0.1982, 0.0613], ["Pd", "4b", 0.4292, 0.3257, 0.5753], ["Au", "2a", 0.6605, 0, 0.2782], ["Se", "4b", 0.1932, 0.1594, 0.3556]], "relaxed_in": "r²SCAN", "starting_structure": "a calculated one from the Alexandria database"}, "ground_state": {"method": "r²SCAN", "program": "our DFT code", "energy_above_hull_meV_per_atom": 53, "magnetic_order": "none"}, "run_times": {"this_property": ["Our DFT code, r²SCAN single point with Bader charges (11 atoms, 480 k-points): 18 s on 16 vCPUs (AMD EPYC)."]}}